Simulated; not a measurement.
{"formula": "ScHf2Zr8", "space_group": "P-1", "property": "plasma frequency and Fermi velocity", "method": {"name": "r²SCAN", "program": "The DFT code and BoltzTraP2 26.3.1", "known_error": "In our tests on 28 metals, its plasma frequencies missed the measured ones by 13% in the median and were mostly too high, most of all in the magnets Fe and FeSn, at 1.7 and 2.6 times the measured."}, "notes": ["BoltzTraP2 interpolated the bands from 9241 irreducible k-points. The sums over the Fermi surface are at 300 K, without spin–orbit coupling. The plasma frequency is Drude's, unscreened. All electrons are taken to have one mean free path λ, which isn't calculated. Correlations that make electrons heavier are left out."], "structure": {"cell": {"a": 5.377, "b": 5.76, "c": 8.512, "alpha": 92.32, "beta": 102.1, "gamma": 93.38}, "sites": [["Sc", "1a", 0, 0, 0], ["Hf", "2i", 0.4654, 0.3063, 0.1097], ["Zr", "2i", 0.0059, 0.468, 0.8204], ["Zr", "2i", 0.1638, 0.1041, 0.38], ["Zr", "2i", 0.2811, 0.6336, 0.5309], ["Zr", "2i", 0.4235, 0.1728, 0.7465]], "relaxed_in": "r²SCAN", "starting_structure": "a calculated one from the Alexandria database"}, "values": {"plasma_frequency_eV": 2.31, "rms_fermi_velocity_1e5_m_per_s": 2.06, "resistivity_times_mean_free_path_1e-16_ohm_m2": 20.7, "lowest_plasma_frequency_eV": 2.2, "highest_plasma_frequency_eV": 2.46, "resistivity_times_mean_free_path_along_best_axis_1e-16_ohm_m2": 18.4, "resistivity_times_mean_free_path_along_worst_axis_1e-16_ohm_m2": 22.6}, "ground_state": {"method": "r²SCAN", "program": "dft", "energy_above_hull_meV_per_atom": 117, "magnetic_order": "none"}, "notes_on_the_results": {"notes": ["The plasma frequency is 2.46 eV at 13° from the normal to the ab plane, 2.27 at 22° from a and 2.20 at 14° from b, with a root mean square of 2.31. On their own k-mesh, these sums have 1.12 states per eV and atom at the Fermi level.", "The resistivity times λ is 18.4 × 10⁻¹⁶ Ω m² at 9° from the normal to the ab plane, 21.6 at 20° from a and 22.6 at 15° from b, with a harmonic mean of 20.7."]}, "run_times": {"this_property": ["r²SCAN single point with band energies, 17 runs (11 atoms, 192 k-points): from 15 s (bands at 162 k-points) to 2.3 min (bands at 1,320 k-points) on 16 vCPUs, summing to 20 min.", "BoltzTraP2, band interpolation and Boltzmann transport, 3 runs (11 atoms, 10 bands): from 3 s (162 irreducible k-points) to 7 s (1,123 irreducible k-points) on 4 vCPUs (Intel Xeon), summing to 14 s.", "BoltzTraP2, band interpolation and Boltzmann transport, 2 runs (11 atoms, 10 bands): 24 s (3,266 irreducible k-points) and 3.4 min (9,241 irreducible k-points) on 32 vCPUs (AMD EPYC).", "Together these used 7.3 vCPU-hours."]}}